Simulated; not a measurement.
{"formula": "BaCa2Ag6", "space_group": "P6/mmm", "property": "orbital make-up of the electronic states", "method": {"name": "r²SCAN, with Löwdin's projections of the states", "program": "our DFT code", "known_error": "In our tests on 61 crystals, our DFT code and VASP agreed within 0.05 eV on a centre and 1 point on a share nine times in ten, but another choice of orbitals often changes a share by 10 to 60% of itself, and typically moves a centre by 0.1 eV, or by 0.3 for an early metal's d and 0.7 for a metal's p."}, "notes": ["Our DFT code projects the states on free atoms' orbitals, made orthogonal by Löwdin's method, and our own script averages over energy, so counts and shares are approximate.", "A shell's centre is the mean energy of the middle 80% of its filled states, over all its element's atoms, and its marks are the means around their 10% and 90% points. Its count includes its share of the bonds, so a formally empty shell has one too.", "Energies are from the Fermi level, and states are counted down to −12 eV, or −17 for Ba 5p. A shell may have gaps between its marks, so its centre is a mean and needn't be a level. Weight in a distant band can pull a mark far out, and the centre too.", "Densities of states are of both spins, and are converged to about 5%, except beside narrow peaks and in dips. Those at the Fermi level are averaged over about 0.1 eV, so beside a steep edge they take in its tail.", "The empty d shells of Ba and Ca are projected on for the shares, and not for the counts.", "The d shells of Ba and Ca are wide enough to take in part of the neighbours' states, so their weight at the Fermi level can be too high.", "These states are calculated without spin–orbit coupling, which would split Ba 5p."], "caution": "Some of these results are doubtful; see the notes after them.", "structure": {"cell": {"a": 8.287, "c": 3.841}, "sites": [["Ba", "1a", 0, 0, 0], ["Ca", "2c", "1/3", "2/3", 0], ["Ag", "6k", 0.338, 0, 0.5]], "relaxed_in": "r²SCAN", "starting_structure": "a calculated one from the Alexandria database"}, "values": {"filled_shells": {"Ba 5p": {"electrons_per_atom": 6.0, "centre_eV": -13.94, "lower_mark_eV": -14.3, "upper_mark_eV": -13.5}, "Ag 4d": {"electrons_per_atom": 9.9, "centre_eV": -4.91, "lower_mark_eV": -5.7, "upper_mark_eV": -4.1}}, "states_at_the_fermi_level_per_eV_per_atom": 0.4, "mean_states_per_eV_per_atom_in_ranges_from_the_fermi_level": {"−1.5 to 0 eV": 0.3, "−0.3 to 0 eV": 0.34, "0 to 0.3 eV": 0.38, "0 to 1.5 eV": 0.6}, "shares_at_the_fermi_level_percent": {"Ca 3d": 21, "Ba 5d": 17, "Ag 4d": 4, "the rest": 58}, "states_at_the_fermi_level_per_eV_per_atom_of_its_element": {"Ba 5d": 0.61, "Ca 3d": 0.39, "Ag 4d": 0.027}}, "ground_state": {"method": "r²SCAN", "program": "our DFT code", "energy_above_hull_meV_per_atom": 53, "magnetic_order": "none"}, "notes_on_the_results": {"notes": ["Within 1.5 eV of the Fermi level the density of states, per eV and atom and averaged over about 0.1 eV, is highest (0.84) at +1.30 eV. Within 1.5 eV of the Fermi level it is lowest (0.27) at −0.70 eV.", "The rest of the states lies in shells that aren't named, such as most elements' outer s, or in no orbital, as between the atoms. At the Fermi level it is so large that the named shells are a poor description. Most metals' empty p shells aren't projected on, so their neighbours' counts and shares take in part of that weight."]}, "run_times": {"this_property": ["Our DFT code, r²SCAN single point with density of states, 2 runs (9 atoms, 225 k-points, 1,377-point k-mesh for the density of states): 14 to 16 s each on 16 vCPUs (AMD EPYC).", "Of these, the runs added for the analysis of the shells (methods run: r²SCAN) used 4.3 vCPU-minutes.", "Of these, the runs added for the analysis of the Fermi level (methods run: r²SCAN) used 3.7 vCPU-minutes.", "A calculation may also rest on runs that weren't added for it."]}}